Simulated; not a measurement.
{"formula": "La2MgVO6", "space_group": "R-3", "property": "effective masses", "method": {"name": "r²SCAN+U without spin–orbit coupling or phonons, as the bare bands' conductivity masses, averaged over each edge's carriers at 300 K", "program": "The DFT code and BoltzTraP2 26.3.1"}, "notes": ["A carrier's mass is the harmonic mean over directions.", "The distance to the next band is the least at one k-point, among the states within 0.1 eV of the edge.", "A density-of-states mass is that of one band with both spins which would hold as many carriers.", "The moments are held in their order, which a real crystal may have lost at 300 K. Another order, even of nearly the same energy, can halve or double a heavy mass.", "These masses can depend strongly on the U, and with the same U two codes differed by a quarter in one of our tests. Real carriers in such a crystal may hop as small polarons, which are left out.", "Coordinates of k are in the reciprocal axes of the conventional cell.", "The remaining notes are on the crystal's structure and ground state.", "r²SCAN+U can choose the wrong magnetic order, or give one to a crystal that really has none.", "A U can give moments to a compound with one d electron that really has none, as it does the metal SrVO₃, and VO₂, whose ions really pair."], "caution": "Some of these results are doubtful; see the notes after them.", "values": {"electron_mass_mₑ": 6.2, "electron_masses_by_direction_mₑ": {"in the ab plane": 9.1, "along c": 3.9}, "electron_density_of_states_mass_mₑ": 8.7, "effective_density_of_conduction_states_at_300_K_per_cm3": 6.5e+20, "conduction_bottom_at": "zone-boundary point k = (0.5, 0, 0.5)", "distance_to_the_next_conduction_band_of_its_spin_eV": 0.0, "distance_to_the_conduction_bottom_of_the_other_spin_eV": 0.7, "hole_mass_mₑ": 13, "hole_masses_by_direction_mₑ": {"in the ab plane": 20, "along c": 7.9}, "hole_density_of_states_mass_mₑ": 15, "effective_density_of_valence_states_at_300_K_per_cm3": 1.4e+21, "valence_top_at": "near k = (0.15, 0.19, 1.42)", "distance_to_the_next_valence_band_of_its_spin_eV": 1.59, "distance_to_the_valence_top_of_the_other_spin_eV": 1.5}, "structure": {"cell": {"a": 5.574, "c": 13.274}, "sites": [["La", "6c", 0, 0, 0.2503], ["Mg", "3a", 0, 0, 0], ["V", "3b", 0, 0, 0.5], ["O", "18f", 0.01, 0.4384, 0.2475]], "relaxed_in": "r²SCAN+U (U = 1 eV on V)", "starting_structure": "a calculated one from the Materials Project"}, "ground_state": {"method": "r²SCAN+U", "program": "dft", "energy_above_hull_meV_per_atom": 0, "magnetic_order": "ferromagnetic"}, "notes_on_the_results": {"notes": ["HSE06 puts the valence top near k = (0.25, 0.5, 0.5), so the holes' masses may differ from these.", "The gap of these bands, 1.19 eV, is well under HSE06's, 2.80, but HSE06 can overstate the gaps of such compounds, so either may be the nearer."], "on_the_method": {"known_error": "We have no test on magnets or on bands as narrow as its electrons' and holes', whose masses depend strongly on the functional and the U, and whose real carriers often hop as small polarons."}}, "run_times": {"this_property": ["r²SCAN+U single point with band energies, 5 runs (10 atoms, 8×8×8 k-mesh, spin-polarised): from 14 s (bands at 78 k-points) to 24 s (bands at 297 k-points) on 16 vCPUs (AMD EPYC), summing to 98 s.", "BoltzTraP2, band interpolation and Boltzmann transport (10 atoms, 3 bands, 335 irreducible k-points): 4 s on 4 vCPUs (AMD EPYC).", "Together these used 26 vCPU-minutes."]}}